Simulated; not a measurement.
{"material": "amorphous Zn₇₂Sn₁₈Hf₁₀ oxide", "family": "amorphous oxide semiconductors", "design": {"base": "Zn", "second": "Hf", "second_percent": 10, "third": "Sn", "third_percent": 18, "fourth": null, "fourth_percent": 0}, "nominal_atomic_percent": {"Hf": 4.39, "O": 56.14, "Sn": 7.89, "Zn": 31.58}, "method": "One cell of this glass, which learned potentials quenched from the melt and DFT then relaxed. One cell's values scatter about the glass's. Springs kept the hot anions from pairing. So fast a quench leaves more disorder than a real glass has, and the composition may really crystallise or unmix. VASP then calculated the cells in r²SCAN+rVV10 at one k-point, without spin. A cell counts as relaxed if no force is over 0.15 eV/Å. A learned potential proposes how the ions follow a strain or a field, and directions in which it slides are pinned. That can leave one cell's modulus a fifth too high. The moduli are Voigt's averages, an upper bound. Neighbours are counted within 1.32 times the cation's usual distance to its three nearest anions, and their means are over the cations. The mean bond length averages each kind of bond's median. The formation energy is from the elements' crystals and molecules, whose runs had their own cutoff and k-meshes, with no correction. The electrons' responses are plain r²SCAN's. ε∞ is from our DFT code, by perturbation theory on a 3×3×3 mesh, with the cells as VASP had relaxed them. The ions' part of κ is VASP's, with Born charges from a finite field at one k-point. The spectrum is VASP's, of independent electrons on a 3×3×3 mesh, with the empty bands raised by HSE06's shift. Tauc's line is fitted where α is 30,000 to 200,000 per cm, and no gap is given where it ends well below the cells' lowest transitions. The index is at 633 nm, from our DFT code's ε∞, with that spectrum's dispersion.", "check_against_measurements": {"summary": "Against measurements on dense films and bulk glasses of oxides and oxynitrides, this method's mean error, and its root-mean-square error in a change, were: density 1% low and 5% (45 cases); Young's modulus 18% low and 21% (29 cases); index 1% high and 3% (34 cases); dielectric constant κ 3% low and 37% (76 cases); Tauc gap 13% low and 23% (31 cases, and 1 with no value). Over amorphous materials of all sorts, they were 1% high and 2% for 50 bond lengths, and 1% high and 13% for 53 coordination numbers. No formation energy or thermal conductivity was compared. Those cases had ε∞ from VASP's finite field at one k-point, so the index and κ with our DFT code's ε∞ haven't been compared with measurements.", "properties": {"density": {"bar": "met", "least_change_taken_as_resolved": "12%"}, "Young's modulus": {"bar": "missed, with an error in a change of 21% (23% among films), against a bar of 11% and 64% for predicting no change", "least_change_taken_as_resolved": "26%"}, "refractive index": {"bar": "missed, with an error in a change of 4.1% among films, against a bar of 3.5% and 19% for predicting no change", "least_change_taken_as_resolved": "7%"}, "dielectric constant κ": {"bar": "missed, with an error in a change of 37% (45% among films), against a bar of 15% and 90% for predicting no change", "least_change_taken_as_resolved": "57%"}, "mean bond length": {"bar": "missed, with an error in a change of 2.7% among films, against a bar of 2% and 22% for predicting no change", "least_change_taken_as_resolved": "4%"}, "mean coordination number": {"bar": "missed, with an error in a change of 13% (15% among films), against a bar of 10% and 69% for predicting no change", "least_change_taken_as_resolved": "17%"}}}, "atoms_in_the_cell": {"Hf": 4, "O": 55, "Sn": 8, "Zn": 31}, "density_g_per_cm3": 6.233, "youngs_modulus_gpa": 100.913, "mean_coordination": 4.628, "mean_bond_length_angstrom": 2.018, "formation_energy_ev_per_atom": -1.856, "static_dielectric_constant": 14.044, "refractive_index": 2.076, "bulk_modulus_gpa": 115.04, "shear_modulus_gpa": 37.27, "electronic_dielectric_constant": 4.121, "hse06_gap_between_levels_at_gamma_ev": 2.851, "failures": [], "structure_from_the_learned_potential": {"cubic_cell_side_angstrom": 10.716, "positions_angstrom": {"Hf": [[5.634, 2.497, 5.93], [10.462, 9.635, 8.007], [5.359, 6.063, 8.774], [0.554, 2.953, 2.225]], "O": [[4.986, 4.119, 9.894], [4.762, 5.108, 7.147], [5.14, 6.925, 0.087], [7.923, 7.248, 1.645], [8.384, 9.158, 4.001], [6.75, 2.772, 7.57], [10.589, 2.139, 0.506], [9.115, 8.379, 6.685], [9.13, 8.418, 9.329], [4.587, 1.003, 4.978], [8.721, 0.101, 7.581], [0.712, 9.951, 2.709], [7.023, 4.471, 1.847], [8.344, 6.142, 4.514], [5.145, 1.46, 1.418], [1.418, 8.916, 9.088], [9.489, 5.514, 7.046], [7.125, 1.044, 5.295], [5.693, 6.763, 3.96], [9.894, 2.922, 8.608], [8.315, 10.256, 1.277], [7.609, 2.21, 10.579], [0.697, 3.094, 4.147], [6.804, 3.727, 4.772], [4.362, 4.578, 2.173], [1.629, 3.705, 9.385], [1.273, 3.531, 6.642], [1.99, 0.886, 5.173], [5.545, 9.433, 2.483], [2.26, 6.256, 10.394], [2.303, 1.938, 2.241], [3.976, 3.562, 4.748], [0.075, 7.718, 1.022], [10.103, 0.171, 5.037], [4.196, 7.614, 8.275], [3.855, 2.65, 7.226], [9.815, 4.687, 1.565], [9.22, 1.998, 2.7], [9.233, 2.802, 5.872], [4.201, 10.491, 7.841], [1.765, 5.924, 7.447], [1.078, 8.97, 6.551], [6.206, 9.068, 5.725], [10.22, 5.828, 9.497], [2.683, 1.328, 9.837], [3.083, 7.303, 2.264], [0.736, 0.852, 7.565], [0.568, 7.728, 4.289], [3.033, 9.729, 0.5], [10.521, 10.672, 9.902], [6.793, 6.906, 7.481], [1.583, 4.701, 1.857], [7.335, 5.539, 9.521], [2.703, 5.887, 4.927], [3.211, 9.047, 4.671]], "Sn": [[0.329, 1.943, 5.753], [3.069, 4.457, 6.374], [8.616, 6.764, 8.365], [1.254, 9.756, 4.69], [8.062, 10.058, 5.827], [0.286, 4.571, 8.097], [0.74, 1.828, 9.428], [0.518, 5.79, 0.505]], "Zn": [[3.629, 5.835, 0.921], [6.505, 0.201, 1.52], [6.758, 6.039, 0.67], [8.466, 3.224, 1.23], [9.48, 7.647, 4.875], [8.493, 4.584, 5.653], [2.814, 4.692, 3.365], [3.825, 7.31, 4.06], [2.354, 7.274, 8.782], [3.237, 1.879, 3.874], [4.935, 9.977, 4.306], [1.323, 7.998, 2.501], [4.948, 8.935, 7.156], [9.0, 0.879, 0.011], [6.936, 8.191, 3.03], [8.941, 8.487, 0.557], [3.326, 0.897, 1.002], [8.508, 2.009, 7.592], [3.084, 10.102, 9.274], [9.531, 10.593, 2.92], [8.193, 2.25, 4.245], [3.54, 3.008, 9.165], [6.839, 3.455, 9.344], [5.81, 4.825, 3.487], [3.214, 0.832, 6.679], [1.464, 7.107, 5.928], [5.372, 3.308, 1.075], [4.317, 8.465, 1.218], [1.045, 9.388, 0.266], [6.613, 7.001, 5.6], [8.595, 5.692, 2.668]]}}, "structure_relaxed_by_dft": {"cubic_cell_side_angstrom": 10.678, "positions_angstrom": {"Hf": [[5.597, 2.507, 5.929], [10.436, 9.605, 7.98], [5.338, 6.025, 8.73], [0.526, 2.957, 2.232]], "O": [[4.955, 4.121, 9.866], [4.777, 5.058, 7.088], [5.127, 6.91, 0.054], [7.892, 7.217, 1.631], [8.368, 9.124, 3.986], [6.714, 2.734, 7.565], [10.499, 2.153, 0.508], [9.11, 8.338, 6.674], [9.106, 8.405, 9.302], [4.577, 0.997, 4.979], [8.682, 0.083, 7.564], [0.713, 9.903, 2.651], [7.015, 4.443, 1.834], [8.321, 6.118, 4.494], [5.1, 1.454, 1.479], [1.4, 8.897, 9.08], [9.447, 5.496, 7.013], [7.093, 1.036, 5.293], [5.69, 6.737, 3.945], [9.83, 2.928, 8.595], [8.279, 10.222, 1.274], [7.515, 2.169, 10.573], [0.678, 3.147, 4.155], [6.782, 3.725, 4.769], [4.359, 4.547, 2.162], [1.598, 3.712, 9.381], [1.27, 3.503, 6.642], [1.982, 0.894, 5.136], [5.53, 9.397, 2.46], [2.262, 6.234, 10.348], [2.26, 1.926, 2.241], [3.962, 3.554, 4.724], [0.076, 7.675, 1.029], [10.075, 0.169, 5.006], [4.167, 7.56, 8.207], [3.824, 2.633, 7.206], [9.79, 4.663, 1.552], [9.197, 1.998, 2.703], [9.193, 2.784, 5.861], [4.196, 10.448, 7.824], [1.754, 5.896, 7.421], [1.096, 8.961, 6.526], [6.193, 9.021, 5.69], [10.177, 5.823, 9.453], [2.661, 1.329, 9.811], [3.099, 7.241, 2.25], [0.721, 0.861, 7.542], [0.581, 7.71, 4.272], [3.022, 9.69, 0.511], [10.478, 10.644, 9.873], [6.768, 6.905, 7.465], [1.582, 4.684, 1.851], [7.312, 5.502, 9.472], [2.705, 5.885, 4.917], [3.201, 9.032, 4.636]], "Sn": [[0.328, 1.943, 5.724], [3.049, 4.445, 6.347], [8.593, 6.757, 8.332], [1.246, 9.731, 4.646], [8.036, 10.017, 5.805], [0.269, 4.56, 8.062], [0.719, 1.833, 9.41], [0.525, 5.762, 0.484]], "Zn": [[3.637, 5.774, 0.886], [6.483, 0.213, 1.513], [6.734, 6.012, 0.656], [8.461, 3.202, 1.196], [9.464, 7.611, 4.861], [8.465, 4.561, 5.631], [2.813, 4.71, 3.347], [3.84, 7.297, 4.049], [2.334, 7.266, 8.749], [3.251, 1.874, 3.844], [4.937, 9.955, 4.271], [1.343, 7.915, 2.494], [4.92, 8.892, 7.106], [8.938, 0.865, 10.656], [6.918, 8.159, 3.02], [8.917, 8.46, 0.562], [3.293, 0.888, 1.011], [8.474, 1.984, 7.568], [3.063, 10.063, 9.245], [9.494, 10.566, 2.899], [8.144, 2.244, 4.228], [3.516, 3.004, 9.141], [6.824, 3.446, 9.318], [5.796, 4.809, 3.47], [3.186, 0.811, 6.66], [1.49, 7.113, 5.921], [5.387, 3.28, 1.081], [4.31, 8.417, 1.198], [1.031, 9.385, 0.325], [6.616, 6.963, 5.581], [8.573, 5.671, 2.651]]}}, "run_times": ["r²SCAN response to a field in our DFT code, 4 runs (98 atoms): 30 to 44 s each on one H100."]}